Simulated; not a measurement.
{"formula": "LaPtSn3", "space_group": "Cmmm", "property": "surface energy and work function", "of": {"face": "(0 1 0)", "termination": "2 Sn, with Pt at 1.37 Å beneath it as cut"}, "method": {"name": "r²SCAN on a slab", "program": "dft", "known_error": "In our r²SCAN tests, work functions were 0.2 eV too low on average and up to 0.7 (37 faces of 16 crystals), and five elements' mean surface energies within 21% of measurement; compounds' are untested."}, "notes": ["The surface stress is rough: in our test on one face of a metal, it went from 0.8 to 1.9 N/m with the mesh and the thickness.", "The cut breaks 9.5 Sn–Sn (2.85 to 2.86 Å) bonds per nm², for the two new faces together.", "The slab is bare and stoichiometric. A learned potential (PET-OMat) chose its cut and starting positions, from which r²SCAN relaxed it, with its middle held. A reconstruction may have been missed, and no other thickness was tried.", "The values leave out spin–orbit coupling.", "The remaining notes are on the crystal's structure and ground state.", "r²SCAN puts grey tin, the reference for Sn, about 0.1 eV per atom too far below white tin, the metal (against the real difference in Mehl et al., arXiv:2010.07168). So a metal's formation energy can be about 0.1 eV too high for each Sn atom, as our fit to measured intermetallics also finds, with a wide scatter. That changes its energy above the hull only where elemental Sn is a competing phase."], "structure": {"cell": {"a": 4.624, "b": 24.687, "c": 4.561}, "sites": [["La", "4i", 0, 0.1672, 0], ["Pt", "4j", 0, 0.3867, 0.5], ["Sn", "4i", 0, 0.4424, 0], ["Sn", "4j", 0, 0.0579, 0.5], ["Sn", "4j", 0, 0.282, 0.5]], "relaxed_in": "r²SCAN", "starting_structure": "a calculated one from the Alexandria database", "slab": {"atoms": 10, "thickness_A": 12.3, "surface_cell": {"a": 4.56, "b": 4.62, "gamma": 90.0}}}, "values": {"surface_energy_J_per_m2": 1.05, "work_function_eV": 4.98, "tensile_surface_stress_averaged_over_directions_N_per_m": 2.7, "outer_atoms_move_out_from_slab_middle_A": {"Sn": {"least": 0.07, "greatest": 0.34}}}, "ground_state": {"method": "r²SCAN", "program": "dft", "energy_above_hull_meV_per_atom": 11, "magnetic_order": "none"}, "run_times": {"this_property": ["The learned potential PET-OMat, first guess at the structure, which DFT may not use (10 atoms): 7 s on 4 vCPUs (AMD EPYC).", "The learned potential PET-OMat, screening and relaxations of candidate slabs, 3 runs (at most 112 atoms): from 28 s (1 face) to 5.1 min (14 faces) on 16 vCPUs, summing to 6.5 min.", "r²SCAN relaxation in a fixed cell, 4 runs (cell with vacuum): from 15 s (10 atoms, 64 k-points, 5 steps) to 2.4 min (30 atoms, 24 k-points, 13 steps) on 16 vCPUs, summing to 5.2 min.", "r²SCAN single point, 6 runs: from 21 s (10 atoms, 864 k-points) to 1.7 min (40 atoms, 45 k-points, cell with vacuum) on 16 vCPUs (Intel Xeon), summing to 5.7 min.", "r²SCAN single point (10 atoms, 144 k-points, cell with vacuum): 39 s on 4 vCPUs (Intel Xeon).", "Together these used 4.7 vCPU-hours.", "These runs were for 4 cuts of its faces together."]}}